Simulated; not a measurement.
{"formula": "Ni2PtSn", "space_group": "Fm-3m", "property": "orbital make-up of the electronic states", "method": {"name": "r²SCAN, with Löwdin's projections of the states", "program": "our DFT code", "known_error": "In our tests on 61 crystals, our DFT code and VASP agreed within 0.05 eV on a centre and 1 point on a share nine times in ten, but another choice of orbitals often changes a share by 10 to 60% of itself, and typically moves a centre by 0.1 eV, or by 0.3 for an early metal's d and 0.7 for a metal's p."}, "notes": ["Our DFT code projects the states on free atoms' orbitals, made orthogonal by Löwdin's method, and our own script averages over energy, so counts and shares are approximate.", "A shell's centre is the mean energy of the middle 80% of its filled states, over all its element's atoms, and its marks are the means around their 10% and 90% points. Its count includes its share of the bonds, so a formally empty shell has one too.", "Energies are from the Fermi level, and states are counted down to −12 eV, or −17 for Sn 5s and Sn 5p. A shell may have gaps between its marks, so its centre is a mean and needn't be a level. Weight in a distant band can pull a mark far out, and the centre too.", "Densities of states are of both spins, and are converged to about 5%, except beside narrow peaks and in dips. Those at the Fermi level are averaged over about 0.1 eV, so beside a steep edge they take in its tail.", "The rest of the states lies in shells that aren't named, such as most elements' outer s, or in no orbital, as between the atoms. Most metals' empty p shells aren't projected on, so their neighbours' counts and shares take in part of that weight.", "These states are calculated without spin–orbit coupling, which would split Pt 5d and Sn 5p."], "values": {"filled_shells": {"Ni 3d": {"electrons_per_atom": 9.0, "centre_eV": -1.63, "lower_mark_eV": -3.8, "upper_mark_eV": -0.6}, "Pt 5d": {"electrons_per_atom": 9.1, "centre_eV": -3.44, "lower_mark_eV": -5.4, "upper_mark_eV": -0.9}, "Sn 5s": {"electrons_per_atom": 1.4, "centre_eV": -8.74, "lower_mark_eV": -10.5, "upper_mark_eV": -3.4}, "Sn 5p": {"electrons_per_atom": 3.0, "centre_eV": -4.6, "lower_mark_eV": -7.0, "upper_mark_eV": -1.6}}, "states_at_the_fermi_level_per_eV_per_atom": 0.55, "mean_states_per_eV_per_atom_in_ranges_from_the_fermi_level": {"−1.5 to 0 eV": 1.95, "−0.3 to 0 eV": 0.67, "0 to 0.3 eV": 0.5, "0 to 1.5 eV": 0.39}, "shares_at_the_fermi_level_percent": {"Ni 3d": 57, "Pt 5d": 18, "Sn 5p": 13, "Sn 5s": 2, "the rest": 9}, "states_at_the_fermi_level_per_eV_per_atom_of_its_element": {"Ni 3d": 0.63, "Pt 5d": 0.4, "Sn 5s": 0.046, "Sn 5p": 0.29}}, "structure": {"cell": {"a": 6.052}, "sites": [["Ni", "8c", 0.25, 0.25, 0.25], ["Pt", "4a", 0, 0, 0], ["Sn", "4b", 0.5, 0.5, 0.5]], "relaxed_in": "r²SCAN", "starting_structure": "a calculated one from the Alexandria database"}, "ground_state": {"method": "r²SCAN", "program": "our DFT code", "energy_above_hull_meV_per_atom": 117, "magnetic_order": "none"}, "notes_on_the_results": {"notes": ["Within 1.5 eV of the Fermi level the density of states, per eV and atom and averaged over about 0.1 eV, is highest (3.72) at −0.80 eV. It stays above half of that from −1.88 to −0.63 eV, which reaches beyond those 1.5 eV. Within 1.5 eV of the Fermi level it is lowest (0.30) at the upper end of that range.", "The remaining notes are on the crystal's structure and ground state.", "Another structure of this formula, one from OQMD in space group P4/mmm, lies 77 meV per atom below the crystal."]}, "run_times": {"this_property": ["Our DFT code, r²SCAN single point with density of states (4 atoms, 10×10×10 k-mesh, 19×19×19 k-mesh for the density of states): 7 s on 4 vCPUs (AMD EPYC)."]}}